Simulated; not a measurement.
{"formula": "LaSc2O4", "space_group": "Cmcm", "property": "plasma frequency and Fermi velocity", "method": {"name": "r²SCAN", "program": "The DFT code and BoltzTraP2 26.3.1", "known_error": "In our tests on 28 metals, its plasma frequencies missed the measured ones by 13% in the median and were mostly too high, most of all in the magnets Fe and FeSn, at 1.7 and 2.6 times the measured."}, "notes": ["BoltzTraP2 interpolated the bands from 220 irreducible k-points. The sums over the Fermi surface are at 300 K, without spin–orbit coupling. The plasma frequency is Drude's, unscreened. All electrons are taken to have one mean free path λ, which isn't calculated. Correlations that make electrons heavier are left out."], "values": {"plasma_frequency_eV": 2.87, "rms_fermi_velocity_1e5_m_per_s": 4.68, "resistivity_times_mean_free_path_1e-16_ohm_m2": 30.3, "lowest_plasma_frequency_eV": 1.58, "highest_plasma_frequency_eV": 4.29, "resistivity_times_mean_free_path_along_best_axis_1e-16_ohm_m2": 14.5, "resistivity_times_mean_free_path_along_worst_axis_1e-16_ohm_m2": 105}, "structure": {"cell": {"a": 3.218, "b": 10.473, "c": 10.577}, "sites": [["La", "4c", 0, 0.117, 0.25], ["Sc", "8f", 0, 0.3685, 0.0666], ["O", "4a", 0, 0, 0], ["O", "4c", 0, 0.4426, 0.25], ["O", "8f", 0, 0.2678, 0.6072]], "relaxed_in": "r²SCAN", "starting_structure": "a calculated one from the Alexandria database"}, "ground_state": {"method": "r²SCAN", "program": "dft", "energy_above_hull_meV_per_atom": 71, "magnetic_order": "none"}, "notes_on_the_results": {"notes": ["The plasma frequency is 4.29 eV along a, 1.97 along c and 1.58 along b, with a root mean square of 2.87.", "The resistivity times λ is 14.5 × 10⁻¹⁶ Ω m² along a, 48.8 along c and 105 along b, with a harmonic mean of 30.3."]}, "run_times": {"this_property": ["r²SCAN single point with band energies, 3 runs (14 atoms, 240 k-points): from 9 s (bands at 96 k-points) to 13 s (bands at 320 k-points) on 16 vCPUs (AMD EPYC), summing to 35 s.", "BoltzTraP2, band interpolation and Boltzmann transport, 2 runs (14 atoms, 4 bands): 3 s (96 irreducible k-points) and 3 s (220 irreducible k-points) on 4 vCPUs (AMD EPYC).", "Together these used 9.7 vCPU-minutes."]}}